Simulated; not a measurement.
{"property": "migration barrier, by several methods", "host": "GaN", "host_structure": "wurtzite", "defect": "interstitial Cl", "charge": 1, "unpaired_electrons": 0, "definition": "The highest point of the lowest path that was found on which the guest can travel without end in at least one direction, counted from the defect's lowest form (a form is a relaxed local minimum), at a fixed charge and spin. As for diffusion in equilibrium, the path needn't pass through that form, though a guest that starts there has to get out of it first. The guest may take a host atom's site while that atom stays beside it (within 3.3 Å for the lowest form, unless the path has a lower one, and about 4.7 Å on the way, or 0.3 Å more in the larger cell). It leaves out the energy to form the defect, and any trapping at others. That path is r²SCAN's, for travel in all three dimensions. A rough first look in r²SCAN tried the charges +1 and −1. This one was taken as the lowest of those over part of the gap. It needn't be the stable one at a given Fermi level.", "in_every_method": "The structures are r²SCAN's, in fixed supercells on the host's r²SCAN lattice, and the other methods' values are at those. A method shares the doubts of those that it builds on. There is no zero-point, thermal or spin–orbit term, and the two functionals have no added dispersion term. The values are for supercells with no spin polarisation, and a state with opposite moments on two parts of the defect can be lower. A charged cell has a uniform background, and no correction, which would nearly cancel in a barrier.", "check_against_measurements": "Only the two functionals were set against measurements of anything like this defect. The search can miss a lower form or path, which no later method would mend, and a measured barrier can include trapping or be along a harder direction.", "methods": [{"method": "r²SCAN", "program": "dft", "how": "Plane-wave PAW DFT, on the host's r²SCAN lattice, with the supercell fixed and all atoms free. Forms were relaxed from many starts and joined by climbing-image elastic bands, in r²SCAN at 420 eV, in 96 sites with one mean-value k-point. The search then went on from its low forms and hops in 300 sites with one mean-value k-point. In all it took 98 relaxations and 81 bands in r²SCAN. r²SCAN's barrier is from single points on the deciding structures, at 520 eV with 2×2×2 k-points. Those runs were made earlier, and aren't among the times below.", "known_error": "It missed 10 loosely measured barriers of interstitials, most in nitrides, by 0.43 eV on average (at worst 1.15 too low).", "barrier_eV": 1.03}, {"method": "HSE06", "program": "dft", "how": "r²SCAN's value, plus the change from r²SCAN to HSE06 in self-consistent single points, in 96 sites at 520 eV with one mean-value k-point.", "known_error": "With its own structures it did about as well as r²SCAN on those.", "barrier_eV": 1.16}, {"method": "RPA+ on r²SCAN's orbitals", "program": "dft", "how": "r²SCAN's value, plus the change from r²SCAN to exact exchange with random-phase correlation and a local short-range correction, evaluated once on r²SCAN's orbitals. That is for the whole cell of 96 sites at 500 eV, without the cores' correlation, at the one k-point (½, ½, 0).", "known_error": "It wasn't checked on this sort of defect, and was no nearer than r²SCAN to other guests' measured barriers. Another k-point moved its change by up to 0.24 eV in a test with a small gap, and by 0.03 or less in four others.", "barrier_eV": 1.13, "each_run_with_its_scf": ["35.6 minutes on 32 vCPUs, with 30 GiB", "36.9 minutes on 32 vCPUs, with 30 GiB"]}, {"method": "RPA+ on HSE06's orbitals", "program": "dft", "how": "HSE06's value, plus the change from HSE06 to exact exchange with random-phase correlation and a local short-range correction, evaluated once on HSE06's orbitals. That is for the whole cell of 96 sites at 500 eV, without the cores' correlation, at the one k-point (½, ½, 0).", "known_error": "It wasn't checked on this sort of defect, and was no nearer than r²SCAN to other guests' measured barriers. Other k-points moved its change by up to 0.05 eV in five hops in Si and Ge.", "barrier_eV": 1.15, "each_run_with_its_scf": ["35.8 minutes on 32 vCPUs, with 37 GiB", "38.5 minutes on 32 vCPUs, with 38 GiB"]}, {"method": "CCSD(T) embedded in RPA+", "program": "dft", "how": "The value in RPA+ on HSE06's orbitals, plus the change when coupled cluster with singles, doubles and perturbative triples replaces it for 56 electrons on and around 1 Cl, 1 Ga and 5 N, in the same cell and at the same k-point. It keeps about 8 to 11 virtual natural orbitals for each occupied one, with an MP2 correction for more. The rest of the crystal stays in RPA+.", "known_error": "It wasn't checked on this sort of defect, and was no nearer than r²SCAN to other guests' measured barriers. A larger region or more virtual orbitals moved it by up to 0.03 eV in five simple closed-shell hops.", "barrier_eV": 1.18, "each_run_with_its_scf_and_rpa": ["74.6 minutes on 32 vCPUs, with 40 GiB", "73.9 minutes on 32 vCPUs, with 39 GiB"]}], "warnings_in_those_runs": {"correlation_precision": "With these settings, the correlated method runs partly below double precision."}, "structures": {"about": "r²SCAN's places in the smaller cell, in Å, of the atoms near the change, at the minimum and then at the saddle, where like atoms are paired by nearness. The saddle needn't lie beside the minimum, so the arrows needn't show a single hop, and an atom's periodic image may be nearer to the guest than the place that is shown. A star marks CCSD(T)'s region.", "unit_cell_ang": [[3.183, 0.0, 0.0], [-1.591, 2.757, 0.0], [0.0, 0.0, 5.183]], "supercell_ang": [[0.0, 0.0, -10.367], [9.549, -5.513, 0.0], [-9.549, -5.513, 0.0]], "atoms": ["Cl* 0.00 0.00 0.00 → 0.00 0.46 -0.66", "Ga* 0.00 -0.65 -2.10 → 0.00 -1.43 -1.60", "N* 0.00 -0.70 1.54 → 0.00 -0.63 1.14", "N* -1.67 -1.55 -1.92 → -1.77 -1.69 -1.86", "N* 1.67 -1.55 -1.92 → 1.77 -1.69 -1.86", "N* 0.00 1.36 -1.94 → 0.00 1.75 -1.93", "N* 0.00 -0.58 -4.26 → 0.00 -0.59 -4.27", "Ga 0.00 1.56 1.72 → 0.00 1.32 1.61", "Ga -1.58 2.20 -1.13 → -1.67 2.37 -1.11", "Ga 1.58 2.20 -1.13 → 1.68 2.37 -1.11", "Ga -1.73 -1.57 -3.87 → -1.67 -1.53 -3.83", "Ga 1.73 -1.57 -3.87 → 1.68 -1.53 -3.83", "Ga 0.00 1.40 -3.87 → 0.00 1.32 -3.81", "Ga 1.60 -3.32 -1.13 → 1.71 -3.48 -1.08", "Ga -1.60 -3.32 -1.13 → -1.70 -3.48 -1.08", "N 0.00 -4.23 -1.75 → 0.00 -4.19 -1.75", "N 1.59 2.25 0.87 → 1.59 2.24 0.86", "N -1.59 2.25 0.87 → -1.59 2.24 0.86", "Ga -1.71 -1.58 1.64 → -1.62 -1.52 1.53", "Ga 1.71 -1.58 1.64 → 1.62 -1.52 1.53"]}, "run_times": ["r²SCAN single point, in the DFT code, 2 runs (97 atoms): 10 s each on 16 vCPUs (AMD EPYC).", "HSE06 single point, in the DFT code, 2 runs (97 atoms): 58 s each on 16 vCPUs (AMD EPYC).", "RPA+ single point on r²SCAN's orbitals, in the DFT code, 2 runs (97 atoms): 2,140 to 2,214 s each on 32 vCPUs (AMD EPYC).", "RPA+ single point on HSE06's orbitals, in the DFT code, 2 runs (97 atoms): 2,150 to 2,309 s each on 32 vCPUs (AMD EPYC).", "CCSD(T) within RPA+ single point on HSE06's orbitals, in the DFT code, 2 runs (97 atoms): 4,435 to 4,476 s each on 32 vCPUs (AMD EPYC)."]}